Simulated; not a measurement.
{"formula": "Ti5Ru4Cu", "space_group": "P4/mmm", "property": "optical response and colour of a metal", "method": {"name": "r²SCAN", "program": "dft", "known_error": "In our tests on 21 metals, its reflectance near 633 nm missed the measured one by 4 percentage points in the median, but by 19 to 28 in copper, TiN and AuAl₂, and in an earlier test by 38 in VN."}, "notes": ["The spectrum is that of independent particles, without local fields or spin–orbit coupling. The free electrons' damping isn't calculated, but taken as 0.1 eV. The transitions between bands are smeared by 0.1 eV, and their lifetimes, which would smooth peaks and dips, are left out.", "A reflectance is a flat surface's at normal incidence, and the colour is that of its mirror reflection in daylight. They and ε are means over polarisations. The film is free-standing and has that mean ε, and the sunlight is AM1.5G. The sphere is far smaller than the wavelength, and a value for a range is a mean over photon energy.", "The lowest plasmon is taken as the first energy at which ε₁ rises through zero with an ε₂ under 2, or under 5 if that zero is sharp. The strongest peak of energy loss can lie far higher. Over 8 eV ε₁ often grazes zero, so the plasmon can be many eV wide, and another zero could have counted. Its energy hasn't been tested against measurement."], "structure": {"cell": {"a": 3.066, "c": 15.311}, "sites": [["Ti", "1a", 0, 0, 0], ["Ti", "2g", 0, 0, 0.2001], ["Ti", "2g", 0, 0, 0.3997], ["Ru", "2h", 0.5, 0.5, 0.1002], ["Ru", "2h", 0.5, 0.5, 0.3012], ["Cu", "1d", 0.5, 0.5, 0.5]], "relaxed_in": "r²SCAN", "starting_structure": "a calculated one from the Alexandria database"}, "values": {"unscreened_plasma_energy_of_free_electrons_eV": 3.62, "least_unscreened_plasma_energy_over_polarisations_eV": 2.96, "polarisation_of_plasmon_and_onset": "across c", "lowest_plasmon_eV": 11.57, "interband_onset_eV": null, "reflectance_percent": {"450 nm": 59, "550 nm": 55, "633 nm": 56, "650 nm": 55}, "permittivity_at_633_nm": {"ε1": 18, "ε2": 32}, "interband_ε2": {"0.5 eV": 52, "0.75 eV": 23, "1 eV": 20, "1.25 eV": 22, "1.5 eV": 22, "2 eV": 32, "3 eV": 26, "5 eV": 13}, "colour_CIELAB": {"L*": 80, "a*": 2, "b*": -2, "C*": 3}, "sunlight_absorbed_by_an_opaque_piece_percent": 44, "daylight_through_a_10_nm_film_percent": 14, "width_of_hyperbolic_range_eV": 0.0, "absorption_of_a_small_sphere_in_water_um2_per_um3": {"400 to 700 nm": 7.5, "700 to 1350 nm": 3.8}, "mean_interband_ε2_from_800_to_2500_nm": 25}, "ground_state": {"method": "r²SCAN", "program": "dft", "energy_above_hull_meV_per_atom": 29, "magnetic_order": "none"}, "notes_on_the_results": {"notes": ["The free electrons' plasma energy is 3.62 eV (3.9 across c and 3.0 along c). The plasmon is given for light polarised across c, where the crystal conducts best. That polarisation's ε₁ first rises through zero at 0.84 eV, but with an ε₂ of 20 that is too damped to count as a plasmon. The lowest zero that is sharp, or has little loss, is the plasmon at 11.57 eV.", "Up to 8 eV, the mean ε₂ of the transitions between bands has a local peak of 33 at 2.7 eV. For light polarised across c, the ε₂ of the transitions between bands is already over 1 at 0.3 eV, the lowest energy that is looked at, so no onset is given. A clear window, in which it stays under 1 just above the plasmon, is looked for only where the plasmon lies under 5 eV.", "At 633 nm, depending on the polarisation, it reflects 58% across c and 53% along c, a contrast of 4 points by the unrounded values.", "Between 0.5 and 5 eV, a small sphere of it in water absorbs with its most prominent peak at 0.90 eV, where its cross-section for each volume is 4.2 μm² per μm³ and ε is 4.1 + 20i for the polarisation that absorbs most. By 5 eV that cross-section has risen further, to 33. The sphere's plasmon needs ε₁ near −3.5 and a small ε₂.", "From 0.85 eV to 0.91 eV, ε₁ is negative for one polarisation and positive for another, and that is the widest of several such stretches. But to count as hyperbolic it has to be larger in size than ε₂ in both, and no such range is 0.05 eV wide. Within that stretch it comes nearest at 0.88 eV, where ε is 2.8 + 20i across c and −4.0 + 25i along c."]}, "run_times": {"this_property": ["r²SCAN single point with independent-particle optics (10 atoms, 392 k-points, 163 bands, k·p interpolation between the k-points): 2.5 min on 4 vCPUs (AMD EPYC)."]}}